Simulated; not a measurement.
{"formula": "KNaMnO2", "space_group": "Cccm", "property": "altermagnetism and spin splitting", "method": {"name": "r²SCAN+U (U = 1.7 eV on Mn)", "program": "dft", "known_error": "Its classing of a given order agreed with a second analysis for all 137 antiferromagnets in our tests, so it is as sure as the calculated order and structure."}, "notes": ["The remaining notes are on the crystal's structure and ground state.", "In our tests on oxides of divalent Mn or Ni, the gap in r²SCAN with a U was mostly too narrow, by up to 1.8 eV.", "r²SCAN+U can choose the wrong magnetic order, or give one to a crystal that really has none."], "values": {"is_altermagnet": false, "largest_spin_moment_within_a_sphere_μB": 3.92, "best_other_order_less_best_altermagnet_meV_per_magnetic_atom": -73}, "structure": {"cell": {"a": 9.294, "b": 9.605, "c": 6.939}, "sites": [["K", "4a", 0, 0, 0.25], ["K", "4e", 0.25, 0.25, 0], ["Na", "8g", 0.3512, 0, 0.25], ["Mn", "8l", 0.1076, 0.7323, 0], ["O", "8h", 0, 0.3019, 0.25], ["O", "8l", 0.2216, 0.9152, 0]], "relaxed_in": "r²SCAN+U (U = 1.7 eV on Mn)", "starting_structure": "a calculated one from the Materials Project"}, "ground_state": {"method": "r²SCAN+U", "program": "dft", "energy_above_hull_meV_per_atom": 0, "magnetic_order": "antiferromagnetic"}, "notes_on_the_results": {"notes": ["In the calculated order, spins are opposed in all of the Mn–Mn pairs at 2.67 Å. The real crystal's pattern can be another.", "It isn't an altermagnet, since an inversion takes one spin's atoms to the other's, which makes the two spins' bands the same at every k-point. Of the orders that were searched, the best altermagnet lies 73 meV per Mn higher. That compares the best order of each sort on the structure and k-points of the search's rougher runs, and so leaves out what each gains by relaxing."]}}